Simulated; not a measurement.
{"series": "O on the N site of GaN in a stack of SiO₂ on the polar faces of GaN, by its depth at interface 2, the N face, (000-1), of GaN under SiO₂", "what_changes": "its depth, and with it the local bonds and strain, and the potential of any built-in field, which in a glass is an accident of this small cell", "about": "These values are gathered from the members' own records, and the series may have further members that aren't given here. A pair of members is compared in the methods that have both. The methods disagree on it if two put it in opposite orders, each by more than any stated margin, and it's otherwise too close to tell if one is within that margin. Signs are counted likewise. A percentage is null where the mean size is within the margin. Agreement between methods doesn't show that they're right.", "quantities": [{"quantity": "the level +1/0, in eV over the valence edge of GaN", "methods_and_checks": ["Plane-wave PAW DFT, with waves that fade out about a cutoff of 510 eV and end at 561, the one k-point (¼, ¼, ¼) and 0.01 eV of Gaussian smearing. The meta-GGA r²SCAN and the screened hybrid HSE06 each relaxed all the atoms, at a fixed lattice. Each cell is a periodic stack of 200 to 350 atoms or so, and a charge's images are corrected for in a model of layered dielectrics. Each charge has the lowest form that a search found near that site with the charge kept at the defect. Where a level lies outside the stack's gap, one of its charges is only metastable, and may lie several eV over a form that gives its carrier to the bands. A layer's band edges are calculated apart, in the same functional on a k-mesh, and lined up by the potential at its inner atoms. They are the bulk material's, and lack a thin layer's confinement, though a monolayer's are those of the lone sheet. A crystal's have r²SCAN's shift from spin–orbit coupling, which nothing else has, and a glass's lie in the tails of its bands. Against 10 measured levels of dangling bonds at Si and SiC under SiO₂, HSE06 was 0.58 eV off on average (28% of the gap). That failed our check, as it did no better between like cases than predicting no change. On Si its +1/0 levels were on average 0.31 eV too low (28%), and its 0/−1 levels 0.13 eV too high (12%). On SiC those of a C adatom over a second-layer C, which may not be the measured centre, were 2.01 eV too high (62%). On the hollow site, which was tried afterwards, its +1/0 level was 0.43 eV too low (13%), and its 0/−1 level 0.92 eV too high (28%). Against 46 measured levels of main-group defects in bulk crystals, placed in the middle of such stacks' channels, HSE06 gave a value for 43, and was 0.13 eV off on average (7% of the gap). That missed our marks, but beat predicting no change between like cases. Against 24 measured levels of transition metals placed likewise, HSE06 was 0.18 eV off on average (13% of the gap). That passed our check. Against 9 measured levels in insulators, which are less surely assigned, HSE06 gave a value for 7, and was 0.54 eV off on average (8% of the insulator's calculated gap), mostly too low. That missed our marks, but beat predicting no change between like cases. Against 36 measured valence offsets at insulators, HSE06 was 0.73 eV off on average (36% of their size), mostly too low. That missed our marks, but beat predicting no change between like cases. HSE06's isotropic hyperfine couplings were a median of 22% from 9 measured ones. That missed our marks, but beat predicting no change between like cases."], "members": [{"member": "0.5 Å into the GaN from interface 2, the N face, (000-1), of GaN under SiO₂ (at N11, which was bonded to three Ga and one Si)", "note": "In HSE06 these two charges are never the lowest together.", "HSE06": 3.75, "HISS": 4.26, "TASK": 3.44}, {"member": "3.6 Å into the GaN from interface 2, the N face, (000-1), of GaN under SiO₂ (at N39, which was bonded to four Ga)", "note": "In HSE06 these two charges are never the lowest together.", "HSE06": 3.56, "HISS": 4.1, "TASK": 3.27}], "agreement": {"margin": 0.05, "HISS against HSE06": {"on_each_member's_sign": {"agree": 2, "disagree": 0}, "on_each_pair's_order": {"agree": 1, "disagree": 0}, "mean_difference": 0.525, "mean_absolute_difference_as_percent_of_the_mean_size": 14.4, "mean_absolute_difference_in_changes_between_members_as_percent_of_their_mean_size": 15.8}, "TASK against HSE06": {"on_each_member's_sign": {"agree": 2, "disagree": 0}, "on_each_pair's_order": {"agree": 1, "disagree": 0}, "mean_difference": -0.3, "mean_absolute_difference_as_percent_of_the_mean_size": 8.2, "mean_absolute_difference_in_changes_between_members_as_percent_of_their_mean_size": 10.5}}}, {"quantity": "the level +1/−1, in eV over the valence edge of GaN", "methods_and_checks": ["Plane-wave PAW DFT, with waves that fade out about a cutoff of 510 eV and end at 561, the one k-point (¼, ¼, ¼) and 0.01 eV of Gaussian smearing. The meta-GGA r²SCAN and the screened hybrid HSE06 each relaxed all the atoms, at a fixed lattice. Each cell is a periodic stack of 200 to 350 atoms or so, and a charge's images are corrected for in a model of layered dielectrics. Each charge has the lowest form that a search found near that site with the charge kept at the defect. Where a level lies outside the stack's gap, one of its charges is only metastable, and may lie several eV over a form that gives its carrier to the bands. A layer's band edges are calculated apart, in the same functional on a k-mesh, and lined up by the potential at its inner atoms. They are the bulk material's, and lack a thin layer's confinement, though a monolayer's are those of the lone sheet. A crystal's have r²SCAN's shift from spin–orbit coupling, which nothing else has, and a glass's lie in the tails of its bands. Against 10 measured levels of dangling bonds at Si and SiC under SiO₂, HSE06 was 0.58 eV off on average (28% of the gap). That failed our check, as it did no better between like cases than predicting no change. On Si its +1/0 levels were on average 0.31 eV too low (28%), and its 0/−1 levels 0.13 eV too high (12%). On SiC those of a C adatom over a second-layer C, which may not be the measured centre, were 2.01 eV too high (62%). On the hollow site, which was tried afterwards, its +1/0 level was 0.43 eV too low (13%), and its 0/−1 level 0.92 eV too high (28%). Against 46 measured levels of main-group defects in bulk crystals, placed in the middle of such stacks' channels, HSE06 gave a value for 43, and was 0.13 eV off on average (7% of the gap). That missed our marks, but beat predicting no change between like cases. Against 24 measured levels of transition metals placed likewise, HSE06 was 0.18 eV off on average (13% of the gap). That passed our check. Against 9 measured levels in insulators, which are less surely assigned, HSE06 gave a value for 7, and was 0.54 eV off on average (8% of the insulator's calculated gap), mostly too low. That missed our marks, but beat predicting no change between like cases. Against 36 measured valence offsets at insulators, HSE06 was 0.73 eV off on average (36% of their size), mostly too low. That missed our marks, but beat predicting no change between like cases. HSE06's isotropic hyperfine couplings were a median of 22% from 9 measured ones. That missed our marks, but beat predicting no change between like cases."], "members": [{"member": "0.5 Å into the GaN from interface 2, the N face, (000-1), of GaN under SiO₂ (at N11, which was bonded to three Ga and one Si)", "HSE06": 3.7, "HISS": 4.18, "TASK": 3.32}, {"member": "3.6 Å into the GaN from interface 2, the N face, (000-1), of GaN under SiO₂ (at N39, which was bonded to four Ga)", "HSE06": 3.52, "HISS": 4.04, "TASK": 3.22}], "agreement": {"margin": 0.05, "HISS against HSE06": {"on_each_member's_sign": {"agree": 2, "disagree": 0}, "on_each_pair's_order": {"agree": 1, "disagree": 0}, "mean_difference": 0.5, "mean_absolute_difference_as_percent_of_the_mean_size": 13.9, "mean_absolute_difference_in_changes_between_members_as_percent_of_their_mean_size": 22.2}, "TASK against HSE06": {"on_each_member's_sign": {"agree": 2, "disagree": 0}, "on_each_pair's_order": {"agree": 1, "disagree": 0}, "mean_difference": -0.34, "mean_absolute_difference_as_percent_of_the_mean_size": 9.4, "mean_absolute_difference_in_changes_between_members_as_percent_of_their_mean_size": 44.4}}}, {"quantity": "the level 0/−1, in eV over the valence edge of GaN", "methods_and_checks": ["Plane-wave PAW DFT, with waves that fade out about a cutoff of 510 eV and end at 561, the one k-point (¼, ¼, ¼) and 0.01 eV of Gaussian smearing. The meta-GGA r²SCAN and the screened hybrid HSE06 each relaxed all the atoms, at a fixed lattice. Each cell is a periodic stack of 200 to 350 atoms or so, and a charge's images are corrected for in a model of layered dielectrics. Each charge has the lowest form that a search found near that site with the charge kept at the defect. Where a level lies outside the stack's gap, one of its charges is only metastable, and may lie several eV over a form that gives its carrier to the bands. A layer's band edges are calculated apart, in the same functional on a k-mesh, and lined up by the potential at its inner atoms. They are the bulk material's, and lack a thin layer's confinement, though a monolayer's are those of the lone sheet. A crystal's have r²SCAN's shift from spin–orbit coupling, which nothing else has, and a glass's lie in the tails of its bands. Against 10 measured levels of dangling bonds at Si and SiC under SiO₂, HSE06 was 0.58 eV off on average (28% of the gap). That failed our check, as it did no better between like cases than predicting no change. On Si its +1/0 levels were on average 0.31 eV too low (28%), and its 0/−1 levels 0.13 eV too high (12%). On SiC those of a C adatom over a second-layer C, which may not be the measured centre, were 2.01 eV too high (62%). On the hollow site, which was tried afterwards, its +1/0 level was 0.43 eV too low (13%), and its 0/−1 level 0.92 eV too high (28%). Against 46 measured levels of main-group defects in bulk crystals, placed in the middle of such stacks' channels, HSE06 gave a value for 43, and was 0.13 eV off on average (7% of the gap). That missed our marks, but beat predicting no change between like cases. Against 24 measured levels of transition metals placed likewise, HSE06 was 0.18 eV off on average (13% of the gap). That passed our check. Against 9 measured levels in insulators, which are less surely assigned, HSE06 gave a value for 7, and was 0.54 eV off on average (8% of the insulator's calculated gap), mostly too low. That missed our marks, but beat predicting no change between like cases. Against 36 measured valence offsets at insulators, HSE06 was 0.73 eV off on average (36% of their size), mostly too low. That missed our marks, but beat predicting no change between like cases. HSE06's isotropic hyperfine couplings were a median of 22% from 9 measured ones. That missed our marks, but beat predicting no change between like cases."], "members": [{"member": "0.5 Å into the GaN from interface 2, the N face, (000-1), of GaN under SiO₂ (at N11, which was bonded to three Ga and one Si)", "note": "In HSE06 these two charges are never the lowest together.", "HSE06": 3.65, "HISS": 4.1, "TASK": 3.2}, {"member": "3.6 Å into the GaN from interface 2, the N face, (000-1), of GaN under SiO₂ (at N39, which was bonded to four Ga)", "note": "In HSE06 these two charges are never the lowest together.", "HSE06": 3.49, "HISS": 3.98, "TASK": 3.17}], "agreement": {"margin": 0.05, "HISS against HSE06": {"on_each_member's_sign": {"agree": 2, "disagree": 0}, "on_each_pair's_order": {"agree": 1, "disagree": 0}, "mean_difference": 0.47, "mean_absolute_difference_as_percent_of_the_mean_size": 13.2, "mean_absolute_difference_in_changes_between_members_as_percent_of_their_mean_size": 25.0}, "TASK against HSE06": {"on_each_member's_sign": {"agree": 2, "disagree": 0}, "on_each_pair's_order": {"agree": 0, "disagree": 0, "too_close_to_tell": 1}, "mean_difference": -0.385, "mean_absolute_difference_as_percent_of_the_mean_size": 10.8, "mean_absolute_difference_in_changes_between_members_as_percent_of_their_mean_size": 81.2}}}, {"quantity": "the formation energy of charge +1, in eV, with atoms exchanged with their elements and the Fermi level at the valence edge of GaN", "methods_and_checks": ["Plane-wave PAW DFT, with waves that fade out about a cutoff of 510 eV and end at 561, the one k-point (¼, ¼, ¼) and 0.01 eV of Gaussian smearing. The meta-GGA r²SCAN and the screened hybrid HSE06 each relaxed all the atoms, at a fixed lattice. Each cell is a periodic stack of 200 to 350 atoms or so, and a charge's images are corrected for in a model of layered dielectrics. Each charge has the lowest form that a search found near that site with the charge kept at the defect. Where a level lies outside the stack's gap, one of its charges is only metastable, and may lie several eV over a form that gives its carrier to the bands. A layer's band edges are calculated apart, in the same functional on a k-mesh, and lined up by the potential at its inner atoms. They are the bulk material's, and lack a thin layer's confinement, though a monolayer's are those of the lone sheet. A crystal's have r²SCAN's shift from spin–orbit coupling, which nothing else has, and a glass's lie in the tails of its bands. Against 10 measured levels of dangling bonds at Si and SiC under SiO₂, HSE06 was 0.58 eV off on average (28% of the gap). That failed our check, as it did no better between like cases than predicting no change. On Si its +1/0 levels were on average 0.31 eV too low (28%), and its 0/−1 levels 0.13 eV too high (12%). On SiC those of a C adatom over a second-layer C, which may not be the measured centre, were 2.01 eV too high (62%). On the hollow site, which was tried afterwards, its +1/0 level was 0.43 eV too low (13%), and its 0/−1 level 0.92 eV too high (28%). Against 46 measured levels of main-group defects in bulk crystals, placed in the middle of such stacks' channels, HSE06 gave a value for 43, and was 0.13 eV off on average (7% of the gap). That missed our marks, but beat predicting no change between like cases. Against 24 measured levels of transition metals placed likewise, HSE06 was 0.18 eV off on average (13% of the gap). That passed our check. Against 9 measured levels in insulators, which are less surely assigned, HSE06 gave a value for 7, and was 0.54 eV off on average (8% of the insulator's calculated gap), mostly too low. That missed our marks, but beat predicting no change between like cases. Against 36 measured valence offsets at insulators, HSE06 was 0.73 eV off on average (36% of their size), mostly too low. That missed our marks, but beat predicting no change between like cases. HSE06's isotropic hyperfine couplings were a median of 22% from 9 measured ones. That missed our marks, but beat predicting no change between like cases."], "members": [{"member": "0.5 Å into the GaN from interface 2, the N face, (000-1), of GaN under SiO₂ (at N11, which was bonded to three Ga and one Si)", "HSE06": -3.79, "HISS": -4.23, "r²SCAN": -3.27}, {"member": "3.6 Å into the GaN from interface 2, the N face, (000-1), of GaN under SiO₂ (at N39, which was bonded to four Ga)", "HSE06": -4.01, "HISS": -4.44, "r²SCAN": -3.48}, {"member": "5.9 Å into the GaN from interface 2, the N face, (000-1), of GaN under SiO₂ (at N71, which was bonded to four Ga)", "HSE06": -4.02, "HISS": -4.47, "r²SCAN": -3.5}], "agreement": {"margin": 0.05, "all methods": {"on_each_member's_sign": {"agree": 3, "disagree": 0}, "on_each_pair's_order": {"agree": 2, "disagree": 0, "too_close_to_tell": 1}}, "HISS against HSE06": {"on_each_member's_sign": {"agree": 3, "disagree": 0}, "on_each_pair's_order": {"agree": 2, "disagree": 0, "too_close_to_tell": 1}, "mean_difference": -0.44, "mean_absolute_difference_as_percent_of_the_mean_size": 11.2, "mean_absolute_difference_in_changes_between_members_as_percent_of_their_mean_size": 8.7}, "r²SCAN against HSE06": {"on_each_member's_sign": {"agree": 3, "disagree": 0}, "on_each_pair's_order": {"agree": 2, "disagree": 0, "too_close_to_tell": 1}, "mean_difference": 0.523, "mean_absolute_difference_as_percent_of_the_mean_size": 13.3, "mean_absolute_difference_in_changes_between_members_as_percent_of_their_mean_size": 4.3}}}, {"quantity": "the formation energy of charge 0, in eV, with atoms exchanged with their elements", "methods_and_checks": ["Plane-wave PAW DFT, with waves that fade out about a cutoff of 510 eV and end at 561, the one k-point (¼, ¼, ¼) and 0.01 eV of Gaussian smearing. The meta-GGA r²SCAN and the screened hybrid HSE06 each relaxed all the atoms, at a fixed lattice. Each cell is a periodic stack of 200 to 350 atoms or so, and a charge's images are corrected for in a model of layered dielectrics. Each charge has the lowest form that a search found near that site with the charge kept at the defect. Where a level lies outside the stack's gap, one of its charges is only metastable, and may lie several eV over a form that gives its carrier to the bands. A layer's band edges are calculated apart, in the same functional on a k-mesh, and lined up by the potential at its inner atoms. They are the bulk material's, and lack a thin layer's confinement, though a monolayer's are those of the lone sheet. A crystal's have r²SCAN's shift from spin–orbit coupling, which nothing else has, and a glass's lie in the tails of its bands. Against 10 measured levels of dangling bonds at Si and SiC under SiO₂, HSE06 was 0.58 eV off on average (28% of the gap). That failed our check, as it did no better between like cases than predicting no change. On Si its +1/0 levels were on average 0.31 eV too low (28%), and its 0/−1 levels 0.13 eV too high (12%). On SiC those of a C adatom over a second-layer C, which may not be the measured centre, were 2.01 eV too high (62%). On the hollow site, which was tried afterwards, its +1/0 level was 0.43 eV too low (13%), and its 0/−1 level 0.92 eV too high (28%). Against 46 measured levels of main-group defects in bulk crystals, placed in the middle of such stacks' channels, HSE06 gave a value for 43, and was 0.13 eV off on average (7% of the gap). That missed our marks, but beat predicting no change between like cases. Against 24 measured levels of transition metals placed likewise, HSE06 was 0.18 eV off on average (13% of the gap). That passed our check. Against 9 measured levels in insulators, which are less surely assigned, HSE06 gave a value for 7, and was 0.54 eV off on average (8% of the insulator's calculated gap), mostly too low. That missed our marks, but beat predicting no change between like cases. Against 36 measured valence offsets at insulators, HSE06 was 0.73 eV off on average (36% of their size), mostly too low. That missed our marks, but beat predicting no change between like cases. HSE06's isotropic hyperfine couplings were a median of 22% from 9 measured ones. That missed our marks, but beat predicting no change between like cases."], "members": [{"member": "0.5 Å into the GaN from interface 2, the N face, (000-1), of GaN under SiO₂ (at N11, which was bonded to three Ga and one Si)", "HSE06": -0.04, "HISS": 0.03}, {"member": "3.6 Å into the GaN from interface 2, the N face, (000-1), of GaN under SiO₂ (at N39, which was bonded to four Ga)", "HSE06": -0.45, "HISS": -0.33}], "agreement": {"margin": 0.05, "HISS against HSE06": {"on_each_member's_sign": {"agree": 1, "disagree": 0, "too_close_to_tell": 1}, "on_each_pair's_order": {"agree": 1, "disagree": 0}, "mean_difference": 0.095, "mean_absolute_difference_as_percent_of_the_mean_size": 38.8, "mean_absolute_difference_in_changes_between_members_as_percent_of_their_mean_size": 12.2}}}, {"quantity": "the formation energy of charge −1, in eV, with atoms exchanged with their elements and the Fermi level at the valence edge of GaN", "methods_and_checks": ["Plane-wave PAW DFT, with waves that fade out about a cutoff of 510 eV and end at 561, the one k-point (¼, ¼, ¼) and 0.01 eV of Gaussian smearing. The meta-GGA r²SCAN and the screened hybrid HSE06 each relaxed all the atoms, at a fixed lattice. Each cell is a periodic stack of 200 to 350 atoms or so, and a charge's images are corrected for in a model of layered dielectrics. Each charge has the lowest form that a search found near that site with the charge kept at the defect. Where a level lies outside the stack's gap, one of its charges is only metastable, and may lie several eV over a form that gives its carrier to the bands. A layer's band edges are calculated apart, in the same functional on a k-mesh, and lined up by the potential at its inner atoms. They are the bulk material's, and lack a thin layer's confinement, though a monolayer's are those of the lone sheet. A crystal's have r²SCAN's shift from spin–orbit coupling, which nothing else has, and a glass's lie in the tails of its bands. Against 10 measured levels of dangling bonds at Si and SiC under SiO₂, HSE06 was 0.58 eV off on average (28% of the gap). That failed our check, as it did no better between like cases than predicting no change. On Si its +1/0 levels were on average 0.31 eV too low (28%), and its 0/−1 levels 0.13 eV too high (12%). On SiC those of a C adatom over a second-layer C, which may not be the measured centre, were 2.01 eV too high (62%). On the hollow site, which was tried afterwards, its +1/0 level was 0.43 eV too low (13%), and its 0/−1 level 0.92 eV too high (28%). Against 46 measured levels of main-group defects in bulk crystals, placed in the middle of such stacks' channels, HSE06 gave a value for 43, and was 0.13 eV off on average (7% of the gap). That missed our marks, but beat predicting no change between like cases. Against 24 measured levels of transition metals placed likewise, HSE06 was 0.18 eV off on average (13% of the gap). That passed our check. Against 9 measured levels in insulators, which are less surely assigned, HSE06 gave a value for 7, and was 0.54 eV off on average (8% of the insulator's calculated gap), mostly too low. That missed our marks, but beat predicting no change between like cases. Against 36 measured valence offsets at insulators, HSE06 was 0.73 eV off on average (36% of their size), mostly too low. That missed our marks, but beat predicting no change between like cases. HSE06's isotropic hyperfine couplings were a median of 22% from 9 measured ones. That missed our marks, but beat predicting no change between like cases."], "members": [{"member": "0.5 Å into the GaN from interface 2, the N face, (000-1), of GaN under SiO₂ (at N11, which was bonded to three Ga and one Si)", "HSE06": 3.61, "HISS": 4.14}, {"member": "3.6 Å into the GaN from interface 2, the N face, (000-1), of GaN under SiO₂ (at N39, which was bonded to four Ga)", "HSE06": 3.04, "HISS": 3.65}], "agreement": {"margin": 0.05, "HISS against HSE06": {"on_each_member's_sign": {"agree": 2, "disagree": 0}, "on_each_pair's_order": {"agree": 1, "disagree": 0}, "mean_difference": 0.57, "mean_absolute_difference_as_percent_of_the_mean_size": 17.1, "mean_absolute_difference_in_changes_between_members_as_percent_of_their_mean_size": 14.0}}}]}